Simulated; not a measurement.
{"formula": "Sc3Co2Sn3", "space_group": "Cmcm", "property": "relaxed structure and formation energy", "method": {"name": "r²SCAN", "program": "dft", "known_error": "On magnetic metals in our tests, it missed measured formation enthalpies by 0.08 eV per atom and volumes by 2% on average. Its competing phases and elements may have used any of our builds. Put on one zero, their energies agreed within 0.13 meV per atom in nine of ten, but about one magnetic run in fifty ended in another state."}, "notes": ["The values with spin–orbit coupling rest on a further run, with no atom moved and the spins started along c. All the others leave it out.", "The hull is built from a list of measured and predicted phases of these elements, in the same method. Most of those were relaxed by a learned potential and then loosely by DFT, which in a few left the potential's cell as it was.", "In our tests the cohesive energies of 22 transition metals missed by 0.4 eV per atom on average, and a compound carries its elements' errors in proportion.", "The states at the Fermi level are averaged over about 0.1 eV.", "A label such as Sc1 counts that element's sites, in the structure's order.", "The formation energy is relative to hcp Sc (ferromagnetic in r²SCAN, unlike the real metal; the moments lower that metal by about 40 meV per Sc atom), ferromagnetic fcc Co (lower in r²SCAN than its usual form) and grey Sn.", "Our list of phases has no other structure of this formula, so none was compared.", "r²SCAN puts the magnetic metals Cr, Fe and Co too low in energy beside many of their compounds, so one that has been made can seem unstable, most of all where that element is among its competing phases. In our tests, the formation energies of CoSb, Co₂P, Zr₂Co, HfCo₂, FeGe, FeSi and Cr₃Si lay about 0.1 to 0.2 eV per atom above measured ones, but those of Pt's alloys with Cr or Fe (CrPt₃, FePt, FePt₃ and Fe₃Pt) lay about as far below. r²SCAN puts grey tin, the reference for Sn, about 0.1 eV per atom too far below white tin, the metal (against the real difference in Mehl et al., arXiv:2010.07168). So a metal's formation energy can be about 0.1 eV too high for each Sn atom, as our fit to measured intermetallics also finds, with a wide scatter. That changes its energy above the hull only where elemental Sn is a competing phase.", "r²SCAN can give a metal moments that are too large, or that the real one lacks, and can choose the wrong order."], "values": {"formation_energy_eV_per_atom": -0.466, "energy_above_hull_meV_per_atom": 64, "cohesive_energy_eV_per_atom": 4.38, "band_gap_eV": 0.0, "states_at_fermi_level_per_eV_per_atom": 0.43, "unenhanced_sommerfeld_coefficient_mJ_per_K2_per_mol_of_atoms": 1.01, "density_g_per_cm3": 6.49, "volume_Å3_per_atom": 19.47, "magnetic_order": "antiferromagnetic", "kind_of_order_is_decided_in_this_method": true, "net_moment_μB_per_formula_unit": 0.0, "formation_energy_with_spin_orbit_eV_per_atom": -0.467, "band_gap_with_spin_orbit_eV": 0.0, "states_at_fermi_level_with_spin_orbit_per_eV_per_atom": 0.43, "dimensions_of_bonding": 3, "is_polar": false, "nearest_neighbours_Å": {"Co–Sn": 2.52, "Sc–Co": 2.71}, "neighbours": {"Sc1": "4 Co at 2.88 Å, 5 Sn (2 at 2.99, 1 at 3.03 and 2 at 3.05 Å) and 2 Sc at 3.43 Å", "Sc2": "3 Co (1 at 2.71 and 2 at 3.28 Å), 7 Sn at 2.98 to 3.25 Å and 2 Sc at 3.41 and 3.43 Å", "Co": "4 Sn (2 at 2.52, 1 at 2.54 and 1 at 2.72 Å) and 5 Sc (1 at 2.71, 2 at 2.88 and 2 at 3.28 Å)", "Sn1": "2 Co at 2.54 Å (93° apart) and 7 Sc (4 at 2.98, 1 at 3.03 and 2 at 3.05 Å)", "Sn2": "3 Co (2 at 2.52 and 1 at 2.72 Å), 6 Sc at 2.99 to 3.25 Å and 1 Sn at 3.00 Å"}, "shortest_distances_of_other_pairs_Å": {"Co–Co": 3.7}, "lowest_mixture_of_other_formulas": [{"formula": "ScSn", "space_group": "I4_1/amd", "share_of_atoms": 0.5, "formation_energy_eV_per_atom": -0.695, "structure_is_by_analogy": true}, {"formula": "ScCo2Sn", "space_group": "Fm-3m", "share_of_atoms": 0.5, "formation_energy_eV_per_atom": -0.364, "structure_is_from": "the Materials Project"}], "energy_above_that_mixture_meV_per_atom": 64}, "structure": {"cell": {"a": 4.343, "b": 10.328, "c": 13.887}, "sites": [["Sc", "4c", 0, 0.1584, 0.25], ["Sc", "8f", 0, 0.4341, 0.1124], ["Co", "8f", 0, 0.3035, 0.6167], ["Sn", "4c", 0, 0.8653, 0.25], ["Sn", "8f", 0, 0.1373, 0.0356]], "relaxed_in": "r²SCAN", "before_relaxation": {"source": "a guess, made by putting other elements into a known structure and scaling its cell", "space_group": "Cmcm", "cell": {"a": 4.292, "b": 10.45, "c": 13.937}, "sites": [["Sc", "4c", 0, 0.141, 0.25], ["Sc", "8f", 0, 0.417, 0.1105], ["Co", "8f", 0, 0.2901, 0.5945], ["Sn", "4c", 0, 0.85, 0.25], ["Sn", "8f", 0, 0.1203, 0.0404]]}}, "notes_on_the_results": {"notes": ["DFT reaches this structure both by itself and after a learned potential has taken the relaxation's first steps. No distortion of lower symmetry was looked for, except any that an order of spins or orbitals brings, so the crystal may be unstable against one.", "The relaxed crystal is itself among the listed phases, one built by analogy."]}, "run_times": {"relaxation_and_ground_state": ["The learned potential PET-OMat, first guess at the structure, which DFT may not use (16 atoms): 15 s on 4 vCPUs (Intel Xeon).", "r²SCAN single point, 6 runs (16 atoms): from 40 s (160 k-points, light settings) to 72 s (40 k-points, spin-polarised) on 4 vCPUs (Intel Xeon), summing to 4.8 min.", "r²SCAN single point, 44 runs (spin-polarised): from 21 s (16 atoms, 160 k-points, light settings) to 2.5 min (32 atoms, 144 k-points) on 16 vCPUs (Intel Xeon), summing to 46 min.", "r²SCAN relaxation, 11 runs: from 26 s (16 atoms, 54 k-points, spin-polarised, 5 steps) to 3.4 min (32 atoms, 144 k-points, spin-polarised, 5 steps) on 16 vCPUs (Intel Xeon), summing to 16 min.", "r²SCAN single point, 2 runs (spin-polarised, light settings): 4.3 min (16 atoms, 160 k-points) and 4.5 min (32 atoms, 80 k-points) on 16 vCPUs (Intel Xeon).", "r²SCAN single point with band energies (32 atoms, 144 k-points, bands at 102 k-points, spin-polarised): 2.8 min on 16 vCPUs (Intel Xeon).", "r²SCAN single point with density of states (32 atoms, 63 k-points, 504-point k-mesh for the density of states, spin-polarised): 1.8 min on 16 vCPUs (Intel Xeon).", "r²SCAN+SOC single point with density of states (32 atoms, 63 k-points, 504-point k-mesh for the density of states): 12 min on 16 vCPUs (Intel Xeon).", "Together these used 24 vCPU-hours."]}}